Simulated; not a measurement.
{"formula": "MgCdTeSe", "space_group": "R3m", "property": "surface energy and band edges", "of": {"face": "(1 1 -2 0)", "termination": "MgCdTeSe, with MgCdTeSe at 2.20 Å beneath it as cut"}, "method": {"name": "r²SCAN+rVV10 on a slab, with HSE06 for the band edges that are marked so", "program": "dft", "known_error": "In our tests on ten faces, ionisation energies were on average 0.4 eV off in HSE06 and 0.8 in r²SCAN, and up to 1.1 and 1.7 too low (MgO), and seven faces' affinities 0.3 and 0.4 eV off on average, and up to 0.9 and 1.2; the surface energy is untested."}, "notes": ["The cut breaks 3.6 Cd–Te (2.78 Å) and 3.6 Mg–Se (2.63 Å) bonds per nm², for the two new faces together.", "The slab is bare and stoichiometric. A learned potential (PET-OMat) chose its cut and starting positions, from which r²SCAN+rVV10 relaxed it, with its middle held. A reconstruction may have been missed.", "The remaining notes are on the crystal's structure and ground state.", "The gap in r²SCAN+rVV10 is typically 20 to 30% too narrow, by our tests.", "With spin–orbit coupling a gap in r²SCAN+rVV10 is usually too narrow, so it needn't be nearer the real one than the gap without."], "values": {"surface_energy_J_per_m2": 0.42, "ionisation_energy_eV": 5.44, "electron_affinity_eV": 3.94, "ionisation_energy_hse06_eV": 5.67, "electron_affinity_hse06_eV": 3.84, "gap_at_face_eV": 1.5, "tensile_surface_stress_averaged_over_directions_N_per_m": 0.3, "outer_atoms_move_out_from_slab_middle_A": {"Mg": -0.71, "Cd": -0.4, "Te": 0.49, "Se": -0.18}}, "structure": {"cell": {"a": 4.409, "c": 21.656}, "sites": [["Mg", "3a", 0, 0, 0], ["Cd", "3a", 0, 0, 0.4864], ["Te", "3a", 0, 0, 0.8709], ["Se", "3a", 0, 0, 0.364]], "relaxed_in": "r²SCAN+rVV10", "starting_structure": "a calculated one from the Alexandria database", "slab": {"atoms": 40, "thickness_A": 22.0, "surface_cell": {"a": 7.64, "b": 7.65, "gamma": 70.6}}}, "ground_state": {"method": "r²SCAN+rVV10", "program": "dft", "energy_above_hull_meV_per_atom": 72, "magnetic_order": "none"}, "notes_on_the_results": {"notes": ["The values leave out spin–orbit coupling, which takes the crystal's gap from 1.50 to 1.24 eV, and can move both band edges."]}, "run_times": {"this_property": ["The learned potential PET-OMat, first guess at the structure, which DFT may not use (4 atoms): 12 s on 4 vCPUs (AMD EPYC).", "The learned potential PET-OMat, screening and relaxations of candidate slabs, 5 runs (at most 128 atoms): from 51 s (1 face) to 2.8 min (12 faces) on 16 vCPUs, summing to 6.8 min.", "r²SCAN+rVV10 relaxation in a fixed cell (28 atoms, 9 k-points, cell with vacuum, 4 steps): 81 s on 4 vCPUs (Intel Xeon 6975P-C).", "r²SCAN+rVV10 single point, 3 runs: from 7 s (4 atoms, 110 k-points) to 49 s (28 atoms, 9 k-points, cell with vacuum) on 4 vCPUs, summing to 73 s.", "r²SCAN+rVV10 relaxation in a fixed cell, 3 runs (cell with vacuum): from 24 s (20 atoms, 8 k-points, 5 steps) to 44 s (28 atoms, 8 k-points, 6 steps) on 16 vCPUs (AMD EPYC), summing to 1.9 min.", "r²SCAN+rVV10 single point, 13 runs (cell with vacuum): from 15 s (20 atoms, 15 k-points) to 3.1 min (40 atoms, 64 k-points) on 16 vCPUs (AMD EPYC), summing to 14 min.", "r²SCAN+rVV10 single point, 7 runs: from 11 s (4 atoms, 120 k-points) to 2.1 min (4 atoms, 1,984 k-points) on 4 vCPUs (AMD EPYC), summing to 5.9 min.", "r²SCAN+rVV10 single point with band energies, 2 runs (cell with vacuum): 59 s (28 atoms, 15 k-points, bands at 26 k-points) and 76 s (40 atoms, 9 k-points, bands at 20 k-points) on 16 vCPUs (AMD EPYC).", "r²SCAN+rVV10 single point with band energies, 2 runs (4 atoms, bands at 1 k-point): 7 s (64 k-points) and 8 s (108 k-points) on 4 vCPUs (AMD EPYC).", "HSE06 single point, 3 runs: from 9 s (4 atoms, 108 k-points) to 53 s (28 atoms, 4 k-points, cell with vacuum) on 16 vCPUs (AMD EPYC), summing to 1.9 min.", "Together these used 7.8 vCPU-hours.", "These runs were for 7 cuts of its faces together."]}}